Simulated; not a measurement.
{"formula": "KNa2GdBr6", "space_group": "R3", "property": "refractive index and optical absorption", "method": {"name": "r²SCAN+rVV10 by independent particles, moved to HSE06's gap, without excitons, local fields, phonons or spin–orbit coupling", "program": "dft", "known_error": "We have no test on magnets, and in our tests on 54 other crystals with direct gaps over 1.2 eV, it missed the refractive index measured below the gap by 3% on average."}, "notes": ["In a magnet one shift for all transitions is crude, and those within an ion's own shell, which colour many such crystals, are missing. r²SCAN+rVV10 misplaces the f levels of Gd, so the transitions from or to them are unreliable.", "The onsets rest on HSE06's gap, which is too narrow in such halides, and leave out excitons, which lower a real edge and so take back part of that error. In our tests on five, that gap lay from 1.5 eV under the measured edge of absorption to 0.3 above it.", "Coordinates of k are in the reciprocal axes of the conventional cell.", "The remaining notes are on the crystal's structure and ground state.", "The gap of a halide in r²SCAN+rVV10 is typically 25 to 35% too narrow, by our tests.", "r²SCAN+rVV10 can choose the wrong magnetic order, or give one to a crystal that really has none."], "caution": "The crystal's structure or ground state is in some doubt; see the notes after the results.", "values": {"refractive_index_at_long_wavelengths": 1.67, "electronic_permittivity": 2.8, "refractive_index_at_589_nm": 1.7, "birefringence_at_long_wavelengths": 0.002, "birefringence_at_589_nm": 0.002, "abbe_number": 42, "onset_of_direct_absorption_at_1_per_μm_eV": 5.61, "onset_above_band_gap_eV": 0.06, "onset_of_direct_absorption_at_10_per_μm_eV": 6.74, "direct_absorption_at_589_nm_per_μm": 0, "efficiency_of_an_ideal_solar_cell_0.5_μm_thick_by_direct_absorption_percent": 0.0}, "structure": {"cell": {"a": 7.505, "c": 19.925}, "sites": [["K", "3a", 0, 0, 0], ["Na", "3a", 0, 0, 0.279], ["Na", "3a", 0, 0, 0.48], ["Gd", "3a", 0, 0, 0.791], ["Br", "9b", 0.0065, 0.4078, 0.0453], ["Br", "9b", 0.0132, 0.702, 0.8756]], "relaxed_in": "r²SCAN+rVV10", "starting_structure": "a calculated one, made by putting other elements into a structure from the Materials Project or the Crystallography Open Database and relaxing it with the learned potential PET-OMat"}, "ground_state": {"method": "r²SCAN+rVV10", "program": "dft", "energy_above_hull_meV_per_atom": 33, "magnetic_order": "ferromagnetic", "kind_of_order_is_decided_in_this_method": false}, "notes_on_the_results": {"notes": ["Every transition is moved up by 1.87 eV, which makes the least direct gap 5.55 eV, as in HSE06. That is also its band gap.", "The transition across r²SCAN+rVV10's least direct gap, at a point near k = (0.05, 0, 0.58), is forbidden or nearly so: its Kane energy 2|p|²/m is under 0.01 eV. The first transition at that point whose mean Kane energy is 1 eV or more lies 1.34 eV higher.", "The polarisations' onsets lie close together: their spread, from where one reaches 1 per μm to where all do, is 0.01 eV.", "Up to 13 eV, the mean ε₂, smoothed by 0.1 eV, has peaks of 0.43 at 5.8 eV, 2.8 at 7.9 eV and 4.3 at 9.8 eV.", "The remaining notes are on the crystal's structure and ground state.", "The magnetic order is undecided, since the lowest states are too close to rank with confidence. The spins lie 7.5 Å or more apart and hardly couple, so they would be paramagnetic at all but the lowest temperatures.", "The gap depends on the order: in r²SCAN+rVV10 and on the same k-points, another state, with opposed spins and no net moment, has a gap that is 0.05 eV wider."]}, "run_times": {"this_property": ["HSE06 single point with band energies (10 atoms, 16 k-points, bands at 3 k-points, spin-polarised): 33 s on 16 vCPUs (AMD EPYC).", "r²SCAN+rVV10 single point with independent-particle optics (10 atoms, 128 k-points, 116 bands, k·p interpolation between the k-points, spin-polarised): 51 s on 16 vCPUs (Intel Xeon).", "r²SCAN+rVV10 single point with independent-particle optics (10 atoms, 128 k-points, 1 k-point for the optics, 39 empty bands, spin-polarised): 72 s on 16 vCPUs (AMD EPYC).", "Together these used 42 vCPU-minutes."]}}